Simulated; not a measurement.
{"formula": "BaTi10O20", "space_group": "P-1", "property": "surface energy and band edges", "of": {"face": "(0 0 1)", "termination": "TiO2, with 2 O at 0.29 Å and Ti at 1.39 Å beneath it as cut"}, "method": {"name": "r²SCAN+U (U = 1.4 eV on Ti) on a slab", "program": "dft"}, "notes": ["The cut isn't flat, but goes round some atoms.", "In the slab, the orbitals that have a U started from the crystal's own filling. The free atoms were slightly shaken. The outer ions' other fillings weren't searched, and one may lie lower.", "The slab is bare and stoichiometric. A learned potential (PET-OMat) chose its cut and starting positions, from which r²SCAN+U relaxed it.", "The remaining notes are on the crystal's structure and ground state.", "r²SCAN+U can choose the wrong magnetic order, or give one to a crystal that really has none.", "A U can give moments to a compound with one d electron that really has none, as it does the metal SrVO₃, and VO₂, whose ions really pair."], "caution": "Some of these results are doubtful; see the notes after them.", "values": {"surface_energy_J_per_m2": null, "ionisation_energy_eV": null, "electron_affinity_eV": null}, "structure": {"cell": {"a": 8.441, "b": 10.354, "c": 10.372, "alpha": 88.41, "beta": 68.31, "gamma": 67.2}, "sites": [["Ba", "2i", 0.0015, 0.3004, 0.2927], ["Ti", "2i", 0.1788, 0.2141, 0.6827], ["Ti", "2i", 0.1799, 0.8092, 0.2805], ["Ti", "2i", 0.18, 0.6044, 0.0819], ["Ti", "2i", 0.1893, 0.3984, 0.8898], ["Ti", "2i", 0.1898, 1.0009, 0.4856], ["Ti", "2i", 0.4757, 0.4508, 0.2647], ["Ti", "2i", 0.4762, 0.05, 0.8672], ["Ti", "2i", 0.4819, 0.8449, 0.6637], ["Ti", "2i", 0.4913, 0.6403, 0.457], ["Ti", "2i", 0.4927, 0.2476, 0.0659], ["O", "2i", 0.0407, 0.6123, 0.9684], ["O", "2i", 0.0453, 0.0088, 0.3675], ["O", "2i", 0.0422, 0.4077, 0.7626], ["O", "2i", 0.0465, 0.2023, 0.5625], ["O", "2i", 0.0431, 0.8049, 0.1728], ["O", "2i", 0.2946, 0.4006, 0.0346], ["O", "2i", 0.2957, 0.7992, 0.4228], ["O", "2i", 0.3014, -0.0001, 0.6172], ["O", "2i", 0.3044, 0.191, 0.8107], ["O", "2i", 0.2968, 0.6063, 0.221], ["O", "2i", 0.3515, 0.524, 0.4781], ["O", "2i", 0.3547, 0.3112, 0.2664], ["O", "2i", 0.3603, 0.1189, 0.0639], ["O", "2i", 0.3656, 0.7162, 0.6642], ["O", "2i", 0.3657, 0.9173, 0.8623], ["O", "2i", 0.3647, 0.444, 0.7322], ["O", "2i", 0.3653, 0.0459, 0.3329], ["O", "2i", 0.3711, 0.2434, 0.5314], ["O", "2i", 0.368, 0.6458, 0.9383], ["O", "2i", 0.3736, 0.8437, 0.1349]], "relaxed_in": "r²SCAN+U (U = 1.4 eV on Ti)", "starting_structure": "a calculated one from the Materials Project", "slab": {"atoms": 124, "thickness_A": 19.1, "surface_cell": {"a": 8.44, "b": 10.35, "gamma": 67.2}}}, "ground_state": {"method": "r²SCAN+U", "program": "dft", "energy_above_hull_meV_per_atom": 11, "magnetic_order": "ferromagnetic", "kind_of_order_is_decided_in_this_method": false}, "notes_on_the_results": {"notes": ["The slab, or the cell that it's set against, may not have kept the crystal's state of spins and orbitals. So its figures are unreliable, and none is given as a value.", "The cut breaks 14.9 Ti–O (1.94 to 2.08 Å) and 5.0 Ba–O (2.93 to 2.98 Å) bonds per nm², besides 2.5 Ba–O (3.36 Å) contacts, for the two new faces together.", "The remaining notes are on the crystal's structure and ground state.", "The magnetic order is undecided, since the lowest states are too close to rank with confidence.", "The gap depends on the order: in r²SCAN+U and on the same k-points, another state, with opposed spins and no net moment, has a gap that is 0.08 eV wider."], "on_the_method": {"known_error": "None applies, since it gives no value."}}, "run_times": {"this_property": ["The learned potential PET-OMat, first guess at the structure, which DFT may not use (62 atoms): 13 s on 4 vCPUs (Intel Xeon).", "The learned potential PET-OMat, screening and relaxations of candidate slabs, 8 runs: from 8 s (at most 96 atoms) to 21 min (at most 200 atoms, 12 faces) on 16 vCPUs (AMD EPYC), summing to 39 min.", "r²SCAN+U relaxation in a fixed cell, 7 runs (spin-polarised): from 4.2 min (62 atoms, 48 k-points, 8 steps) to 30 min (124 atoms, 9 k-points, cell with vacuum, 14 steps) on 16 vCPUs, summing to 1.9 h.", "r²SCAN+U relaxation in a fixed cell, 3 runs (186 atoms, 6 k-points, spin-polarised, cell with vacuum): from 12 min (8 steps) to 56 min (13 steps) on 32 vCPUs (Intel Xeon), summing to 1.9 h.", "r²SCAN+U single point, 11 runs (spin-polarised): from 45 s (62 atoms, 42 k-points) to 8.8 min (186 atoms, 12 k-points, cell with vacuum) on 16 vCPUs, summing to 43 min.", "r²SCAN+U single point with band energies, 3 runs (spin-polarised): from 25 s (62 atoms, 12 k-points, bands at 1 k-point) to 37 min (186 atoms, 12 k-points, bands at 17 k-points, cell with vacuum) on 16 vCPUs, summing to 38 min.", "HSE06 single point with band energies (62 atoms, 8 k-points, bands at 2 k-points, spin-polarised): 2.6 min on 32 vCPUs (Intel Xeon).", "HSE06 single point (124 atoms, 4 k-points, spin-polarised, cell with vacuum): 6.4 h on 32 vCPUs (Intel Xeon).", "Together these used 329 vCPU-hours.", "These runs were for 6 cuts of its faces together."]}}